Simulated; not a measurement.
{"formula": "Mg6Ag10Zn", "space_group": "P-31m", "property": "relaxed structure and formation energy", "method": {"name": "r²SCAN", "program": "dft", "known_error": "On alloys and other crystals with few anions or none in our tests, it missed measured formation enthalpies by 0.05 eV per atom and volumes by 1.5% on average. Its competing phases and elements may have used any of our builds. Put on one zero, their energies agreed within 0.13 meV per atom in nine of ten, but about one magnetic run in fifty ended in another state."}, "notes": ["A learned potential took the relaxation's first steps, and DFT finished it. No distortion of lower symmetry was looked for, except any that an order of spins or orbitals brings, so the crystal may be unstable against one.", "The hull is built from a list of measured and predicted phases of these elements, in the same method. Most of those were relaxed by a learned potential and then loosely by DFT, which in a few left the potential's cell as it was.", "In our tests the cohesive energies of 22 transition metals missed by 0.4 eV per atom on average, and a compound carries its elements' errors in proportion.", "The states at the Fermi level are averaged over about 0.1 eV.", "A label such as Ag1 counts that element's sites, in the structure's order.", "The formation energy is relative to hcp Mg, fcc Ag and hcp Zn.", "Our list of phases has no other structure of this formula, so none was compared."], "values": {"formation_energy_eV_per_atom": -0.077, "energy_above_hull_meV_per_atom": 88, "cohesive_energy_eV_per_atom": 2.46, "band_gap_eV": 0.0, "states_at_fermi_level_per_eV_per_atom": 0.31, "unenhanced_sommerfeld_coefficient_mJ_per_K2_per_mol_of_atoms": 0.74, "density_g_per_cm3": 6.97, "volume_Å3_per_atom": 18.07, "magnetic_order": "none", "dimensions_of_bonding": 3, "is_polar": false, "nearest_neighbours_Å": {"Mg–Ag": 2.74, "Ag–Ag": 2.81, "Mg–Zn": 2.97}, "neighbours": {"Mg": "9 Ag at 2.74 to 3.14 Å, 1 Zn at 2.97 Å and 1 Mg at 3.11 Å", "Ag1": "6 Mg at 2.77 Å and 2 Ag at 2.81 Å", "Ag2": "8 Ag (2 at 2.81 and 6 at 2.96 Å) and 6 Mg at 3.14 Å", "Ag3": "5 Mg at 2.74 to 2.91 Å, 4 Ag (2 at 2.96 and 2 at 3.04 Å) and 1 Zn at 3.01 Å", "Zn": "6 Mg at 2.97 Å and 6 Ag at 3.01 Å"}, "lowest_mixture_of_other_formulas": [{"formula": "MgAg3", "space_group": "Cmcm", "share_of_atoms": 0.471, "formation_energy_eV_per_atom": -0.13, "structure_is_by_analogy": true}, {"formula": "MgAg", "space_group": "Pm-3m", "share_of_atoms": 0.353, "formation_energy_eV_per_atom": -0.211, "structure_is_from": "the Materials Project"}, {"formula": "MgAgZn", "space_group": "Imma", "share_of_atoms": 0.176, "formation_energy_eV_per_atom": -0.17, "structure_is_by_analogy": true}], "energy_above_that_mixture_meV_per_atom": 88}, "structure": {"cell": {"a": 7.946, "c": 5.618}, "sites": [["Mg", "6k", 0.3513, 0, 0.1802], ["Ag", "2c", "1/3", "2/3", 0], ["Ag", "2d", "1/3", "2/3", 0.5], ["Ag", "6k", 0.2979, 0, 0.6697], ["Zn", "1a", 0, 0, 0]], "relaxed_in": "r²SCAN", "before_relaxation": {"source": "a calculated one from the Alexandria database", "space_group": "P-31m", "cell": {"a": 8.006, "c": 5.692}, "sites": [["Mg", "6k", 0.3552, 0, 0.1851], ["Ag", "2c", "1/3", "2/3", 0], ["Ag", "2d", "1/3", "2/3", 0.5], ["Ag", "6k", 0.2951, 0, 0.6742], ["Zn", "1a", 0, 0, 0]]}}, "notes_on_the_results": {"notes": ["No lower state came from starting with parallel spins."]}, "run_times": {"relaxation_and_ground_state": ["The learned potential PET-MAD, first guess at the structure, which DFT may not use (17 atoms): 11 s on 4 vCPUs (AMD EPYC).", "r²SCAN single point, 2 runs (17 atoms): 23 s (175 k-points, light settings) and 25 s (36 k-points, spin-polarised) on 4 vCPUs (Intel Xeon).", "r²SCAN single point, 3 runs (17 atoms): from 10 s to 15 s (both of those: 175 k-points, spin-polarised, light settings) on 16 vCPUs (Intel Xeon), summing to 36 s.", "r²SCAN relaxation, 2 runs (17 atoms): 20 s (175 k-points, 9 steps) and 22 s (324 k-points, 4 steps) on 16 vCPUs (Intel Xeon).", "r²SCAN single point with band energies (17 atoms, 175 k-points, bands at 95 k-points): 35 s on 16 vCPUs (Intel Xeon).", "Together these used 34 vCPU-minutes."]}}